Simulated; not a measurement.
{"formula": "Ba2Pt7O18", "space_group": "P-1", "property": "relaxed structure and formation energy", "method": {"name": "r²SCAN", "program": "our DFT code", "known_error": "On oxides and halides in our tests, it missed measured formation enthalpies by 0.07 eV per atom and volumes by 1% on average. Its competing phases and elements may have used any of our builds. Put on one zero, their energies agreed within 0.13 meV per atom in nine of ten, but about one magnetic run in fifty ended in another state."}, "notes": ["A learned potential took the relaxation's first steps, and DFT finished it. No distortion of lower symmetry was looked for, except any that an order of spins or orbitals brings, so the crystal may be unstable against one.", "The values with spin–orbit coupling rest on a further run, with no atom moved and the spins started along c. All the others leave it out. In our tests on six compounds, our DFT code and VASP differed by 0.01 eV per atom on average in the coupling's effect on the formation energy.", "The hull is built from a list of measured and predicted phases of these elements, in the same method. Most of those were relaxed by a learned potential and then loosely by DFT, which in a few left the potential's cell as it was.", "In our tests the cohesive energies of 22 transition metals missed by 0.4 eV per atom on average, and a compound carries its elements' errors in proportion.", "A label such as Pt1 counts that element's sites, in the structure's order.", "The formation energy is relative to bcc Ba, fcc Pt and O₂ molecules.", "Our list of phases has no other structure of this formula, so none was compared.", "Where the moments lie on non-metals, the gap in r²SCAN can be far narrower than a hybrid functional's.", "r²SCAN can choose the wrong magnetic order, or give one to a crystal that really has none."], "caution": "Some of these results are doubtful; see the notes after them.", "structure": {"cell": {"a": 6.786, "b": 7.109, "c": 7.531, "alpha": 92.39, "beta": 95.78, "gamma": 114.37}, "sites": [["Ba", "2i", 0.3174, 0.689, 0.121], ["Pt", "1a", 0, 0, 0], ["Pt", "2i", 0.174, 0.3796, 0.6958], ["Pt", "2i", 0.1873, 0.8724, 0.6798], ["Pt", "2i", 0.4019, 0.2861, 0.3867], ["O", "2i", 0.0821, 0.2808, 0.9282], ["O", "2i", 0.085, 0.5983, 0.7737], ["O", "2i", 0.0973, 0.1098, 0.2619], ["O", "2i", 0.1173, 0.7791, 0.4266], ["O", "2i", 0.2726, 0.9969, 0.9317], ["O", "2i", 0.2948, 0.1739, 0.6198], ["O", "2i", 0.3092, 0.511, 0.4763], ["O", "2i", 0.4725, 0.5606, 0.8164], ["O", "2i", 0.4946, 0.9238, 0.6729]], "relaxed_in": "r²SCAN", "before_relaxation": {"source": "a guess, made by putting other elements into another crystal's structure, and relaxing or resizing it with learned potentials", "space_group": "P-1", "cell": {"a": 6.774, "b": 7.076, "c": 7.518, "alpha": 92.39, "beta": 95.95, "gamma": 114.05}, "sites": [["Ba", "2i", 0.3172, 0.6885, 0.1219], ["Pt", "1a", 0, 0, 0], ["Pt", "2i", 0.1748, 0.3839, 0.6958], ["Pt", "2i", 0.1882, 0.8776, 0.6791], ["Pt", "2i", 0.4015, 0.2846, 0.3871], ["O", "2i", 0.079, 0.2853, 0.9277], ["O", "2i", 0.0821, 0.6011, 0.7664], ["O", "2i", 0.098, 0.108, 0.2618], ["O", "2i", 0.1166, 0.7848, 0.4235], ["O", "2i", 0.2748, 0.9963, 0.9333], ["O", "2i", 0.2958, 0.1769, 0.6215], ["O", "2i", 0.3108, 0.5138, 0.4733], ["O", "2i", 0.4739, 0.5656, 0.8176], ["O", "2i", 0.494, 0.9277, 0.6696]]}}, "values": {"formation_energy_eV_per_atom": -1.025, "energy_above_hull_meV_per_atom": 0, "cohesive_energy_eV_per_atom": 4.54, "band_gap_eV": 0.05, "gap_is_direct": false, "least_direct_gap_eV": 0.12, "density_g_per_cm3": 9.77, "volume_Å3_per_atom": 12.14, "magnetic_order": "ferrimagnetic", "kind_of_order_is_decided_in_this_method": false, "net_moment_μB_per_formula_unit": 0.0, "formation_energy_with_spin_orbit_eV_per_atom": -1.05, "band_gap_with_spin_orbit_eV": 0.0, "dimensions_of_bonding": 3, "is_polar": false, "nearest_neighbours_Å": {"Pt–O": 1.93, "Ba–O": 2.73}, "neighbours": {"Ba": "12 O at 2.73 to 3.00 Å [BaO₁₂ anticuboctahedron]", "Pt1, Pt2, Pt3 and Pt4": "6 O at 1.93 to 2.08 Å [PtO₆ octahedron, angles 79 to 102°]", "O1, O2 and O5": "2 Pt at 1.95 to 1.98 Å (103 to 127° apart) and 2 Ba at 2.76 to 2.90 Å", "O3": "3 Pt (1 at 2.02, 1 at 2.03 and 1 at 2.08 Å)", "O4 and O9": "2 Pt at 1.93 to 1.97 Å (125° apart) and 1 Ba at 2.82 to 2.96 Å", "O6 and O7": "3 Pt at 2.03 to 2.06 Å and 1 Ba at 2.89 to 3.00 Å", "O8": "2 Pt at 1.97 and 1.99 Å (100° apart) and 2 Ba at 2.73 and 2.88 Å"}, "shortest_distances_of_other_pairs_Å": {"Pt–Pt": 3.03, "Ba–Pt": 3.59}, "lowest_mixture_of_other_formulas": [{"formula": "PtO2", "space_group": "Pnnm", "share_of_atoms": 0.556, "formation_energy_eV_per_atom": -0.625, "structure_is_from": "the Materials Project"}, {"formula": "BaPtO3", "space_group": "P6_3cm", "share_of_atoms": 0.37, "formation_energy_eV_per_atom": -1.738, "structure_is_by_analogy": true}, {"formula": "O2", "space_group": "C2/m", "share_of_atoms": 0.074, "formation_energy_eV_per_atom": -0.028, "structure_is_from": "the Materials Project"}], "energy_above_that_mixture_meV_per_atom": -32}, "notes_on_the_results": {"notes": ["Through its 12 O, Ba shares faces with 1 Ba and 3 Pt, edges with 2 Ba and 5 Pt, and corners with 7 Pt. Through its 6 O, each Pt shares faces with 0 to 2 Ba, edges with 1 to 2 Ba and 1 to 3 Pt, and corners with 1 to 4 Ba and 4 to 6 Pt (Pt–O–Pt 124 to 129°).", "The relaxed crystal is itself among the listed phases, one built by analogy with a form of Ba₂Ru₇O₁₈.", "The magnetic order is undecided, since the lowest states are too close to rank with confidence.", "The band gap is indirect, from a point near k = (0.29, 0.03, 0.17) to the zone-boundary point k = (−0.5, 0.5, 0.5). Both edges of the gap belong to the spin of the positive moments. The least direct gap within one spin lies at a point near k = (0.11, 0.08, 0.4). Here k is in the reciprocal axes of the conventional cell.", "With spin–orbit coupling any gap is at most 0.03 eV."]}, "run_times": {"relaxation_and_ground_state": ["The learned potential PET-MAD, first guess at the structure, which DFT may not use (27 atoms): 12 s on 4 vCPUs (Intel Xeon).", "Our DFT code, r²SCAN single point, 18 runs: from 12 s (27 atoms, 64 k-points, light settings) to 3.1 min (27 atoms, 315 k-points, spin-polarised) on 16 vCPUs, summing to 14 min.", "Our DFT code, r²SCAN relaxation, 3 runs (27 atoms, 120 k-points, spin-polarised): from 59 s (6 steps) to 2.0 min (5 steps) on 16 vCPUs (AMD EPYC), summing to 4.9 min.", "Our DFT code, r²SCAN single point (54 atoms, 32 k-points, spin-polarised, light settings): 2.6 min on 16 vCPUs (AMD EPYC).", "Our DFT code, r²SCAN single point with band energies, 4 runs (27 atoms, spin-polarised): from 80 s (100 k-points, bands at 21 k-points) to 6.0 min (315 k-points, bands at 413 k-points) on 16 vCPUs (AMD EPYC), summing to 13 min.", "Our DFT code, r²SCAN+SOC single point with band energies (27 atoms, 100 k-points, bands at 21 k-points): 21 min on 16 vCPUs (AMD EPYC).", "Together these used 15 vCPU-hours."]}}